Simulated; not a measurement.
{"formula": "Y3TaO7", "space_group": "C222_1", "property": "Seebeck coefficient against doping and temperature", "of": {"carriers": "electrons"}, "method": {"name": "Boltzmann equation at a constant relaxation time, on HSE06's bands with spin–orbit coupling, as our own script fitted them to its levels and r²SCAN's", "program": "The DFT code and BoltzTraP2 26.3.1", "known_error": "In our only tests with gaps over 1 eV in r²SCAN, on three oxides and TiCoSb, whose gaps reach 2.2 eV, it fell short of all 14 measured coefficients, typically by a third."}, "notes": ["BoltzTraP2 interpolated the bands from 168 k-points that symmetry leaves distinct, and misses further points near the edges by about 1 meV.", "Each mass is that of one parabolic band with as many electrons and the same conductivity or Seebeck coefficient.", "The values without an axis are for grains of all orientations side by side.", "While one sign of carrier conducts, the coefficient depends on how the relaxation time changes with energy, and not on its length. The second set of values has scattering in proportion to the density of states, which in doped crystals missed measurements by more, nearly always falling short, and sometimes had the wrong sign.", "The highest power factor is sought among the dopings of 10¹⁷ to 10²¹ per cm³ that give the coefficient the carriers' own sign, and leave the Fermi level within 0.5 eV of the gap.", "Doping only moves the Fermi level in the static crystal's bands, which is crude at 10²¹ per cm³. Phonon drag and polarons are left out, and whether the crystal can be so doped or so heated isn't calculated.", "The remaining notes are on the crystal's structure and ground state.", "In a wide-gap oxide of Ti, V, Nb, Ta, Mo or W, the gap in r²SCAN is typically 0 to 15% below the measured edge of absorption, by our tests."], "structure": {"cell": {"a": 7.506, "b": 10.491, "c": 7.431}, "sites": [["Y", "4a", -0.0327, 0, 0], ["Y", "8c", 0.2328, 0.2675, 0.2579], ["Ta", "4a", 0.4982, 0, 0], ["O", "4b", 0, 0.1396, 0.25], ["O", "4b", 0, 0.4331, 0.25], ["O", "4b", 0, 0.8711, 0.25], ["O", "8c", 0.1803, 0.3717, 0.5423], ["O", "8c", 0.2046, 0.3772, 0.9755]], "relaxed_in": "r²SCAN", "starting_structure": "a measured one from the Crystallography Open Database"}, "values": {"net_doping_per_cm3": [1e+18, 1e+19, 1e+20, 1e+21], "seebeck_coefficient_microvolt_per_K": {"300 K": [-573, -377, -199, -69], "600 K": [-685, -488, -294, -121], "900 K": [-737, -539, -342, -155]}, "seebeck_coefficient_with_scattering_by_density_of_states_microvolt_per_K": {"300 K": [-486, -291, -115, -39], "600 K": [-600, -402, -212, -66], "900 K": [-664, -466, -271, -96]}, "seebeck_coefficient_by_axis_microvolt_per_K": {"a": {"300 K": [-543, -347, -170, -56], "600 K": [-657, -459, -267, -105], "900 K": [-716, -517, -322, -140]}, "b": {"300 K": [-559, -362, -184, -52], "600 K": [-660, -462, -268, -91], "900 K": [-707, -508, -312, -122]}, "c": {"300 K": [-584, -388, -209, -75], "600 K": [-697, -499, -305, -130], "900 K": [-747, -549, -352, -163]}}, "conductivity_over_relaxation_time_1e18_per_ohm_m_s": {"300 K": [0.018, 0.18, 1.7, 13], "600 K": [0.014, 0.14, 1.4, 11], "900 K": [0.011, 0.11, 1.1, 9.6]}, "conductivity_over_relaxation_time_by_axis_1e18_per_ohm_m_s": {"a": {"300 K": [0.0073, 0.071, 0.62, 3.4], "600 K": [0.0045, 0.045, 0.42, 2.9], "900 K": [0.0032, 0.032, 0.31, 2.4]}, "b": {"300 K": [0.012, 0.12, 1.1, 6.9], "600 K": [0.0083, 0.083, 0.79, 5.5], "900 K": [0.0058, 0.058, 0.56, 4.2]}, "c": {"300 K": [0.034, 0.34, 3.4, 29], "600 K": [0.03, 0.3, 2.9, 26], "900 K": [0.025, 0.25, 2.5, 22]}}, "fermi_level_above_the_conduction_band_bottom_eV": {"300 K": [-0.1, -0.04, 0.03, 0.15], "600 K": [-0.28, -0.16, -0.03, 0.13], "900 K": [-0.48, -0.3, -0.12, 0.09]}, "conductivity_mass_in_electron_masses": {"300 K": [1.6, 1.6, 1.7, 2.1], "600 K": [2.0, 2.0, 2.0, 2.5], "900 K": [2.5, 2.5, 2.5, 2.9]}, "seebeck_mass_in_electron_masses": {"300 K": [1.9, 1.9, 2.1, 2.4], "600 K": [2.2, 2.2, 2.3, 2.3], "900 K": [2.2, 2.2, 2.2, 2.1]}, "highest_power_factor_over_relaxation_time_1e10_W_per_m_K2_s": {"300 K": 8.5, "600 K": 18, "900 K": 24}, "doping_at_that_power_factor_per_cm3": {"300 K": 4e+20, "600 K": 6e+20, "900 K": 7e+20}, "seebeck_coefficient_at_that_power_factor_microvolt_per_K": {"300 K": -119, "600 K": -161, "900 K": -179}, "gap_of_these_bands_eV": 5.13}, "ground_state": {"method": "r²SCAN", "program": "dft", "energy_above_hull_meV_per_atom": 0, "magnetic_order": "none"}, "notes_on_the_results": {"notes": ["The bands are r²SCAN's, corrected by a fit to HSE06's own levels at 38 k-points. Near the edges the fit misses a point that is left out of it by about 2 meV, on average.", "The bands have a gap of 5.13 eV, against a gap of 4.02 eV in r²SCAN with spin–orbit coupling.", "Within 0.3 eV of their bottom, the conduction bands have minima at Γ (one valley) and at Γ (one valley, 0.21 eV higher)."]}, "run_times": {"this_property": ["r²SCAN+SOC single point with band energies, 6 runs (22 atoms, 36 k-points): from 66 s (bands at 16 k-points) to 2.8 min (bands at 67 k-points) on 16 vCPUs (AMD EPYC), summing to 13 min.", "Gaussian-process model of a hybrid's correction to the bands, 3 runs: 1 to 2 s each on 4 vCPUs (AMD EPYC), summing to 5 s.", "HSE06+SOC single point with band energies, 5 runs (22 atoms, 3×3×3 k-mesh, bands at 6 k-points, light settings): 4.8 to 6.6 min each on 32 vCPUs (AMD EPYC), summing to 28 min.", "BoltzTraP2, band interpolation and Boltzmann transport (22 atoms, 38 bands, 168 irreducible k-points): 6 s on 4 vCPUs (AMD EPYC).", "BoltzTraP2, band interpolation and search for valleys (22 atoms, 38 bands, 168 irreducible k-points): 3 s on 4 vCPUs (AMD EPYC).", "Together these used 19 vCPU-hours."]}}